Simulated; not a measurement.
{"formula": "VRuAs", "space_group": "Pnma", "property": "relaxed structure and formation energy", "method": {"name": "r²SCAN", "program": "dft", "known_error": "On magnetic metals in our tests, it missed measured formation enthalpies by 0.08 eV per atom and volumes by 2% on average. Its competing phases and elements may have used any of our builds. Put on one zero, their energies agreed within 0.13 meV per atom in nine of ten, but about one magnetic run in fifty ended in another state."}, "notes": ["A learned potential took the relaxation's first steps, and DFT finished it. No distortion of lower symmetry was looked for, except any that an order of spins or orbitals brings, so the crystal may be unstable against one.", "The hull is built from a list of measured and predicted phases of these elements, in the same method. Most of those were relaxed by a learned potential and then loosely by DFT, which in a few left the potential's cell as it was.", "In our tests the cohesive energies of 22 transition metals missed by 0.4 eV per atom on average, and a compound carries its elements' errors in proportion.", "The states at the Fermi level are averaged over about 0.1 eV.", "The formation energy is relative to bcc V, hcp Ru and black As (not its usual form).", "r²SCAN can give a metal moments that are too large, or that the real one lacks, and can choose the wrong order.", "r²SCAN's large moments on V made several metals' volumes over 5% too large in our tests."], "values": {"formation_energy_eV_per_atom": -0.446, "energy_above_hull_meV_per_atom": 18, "cohesive_energy_eV_per_atom": 5.06, "band_gap_eV": 0.0, "states_at_fermi_level_per_eV_per_atom": 0.14, "unenhanced_sommerfeld_coefficient_mJ_per_K2_per_mol_of_atoms": 0.34, "density_g_per_cm3": 8.6, "volume_Å3_per_atom": 14.6, "magnetic_order": "antiferromagnetic", "kind_of_order_is_decided_in_this_method": true, "net_moment_μB_per_formula_unit": 0.0, "dimensions_of_bonding": 3, "is_polar": false, "nearest_neighbours_Å": {"Ru–As": 2.39, "V–As": 2.63}, "neighbours": {"V": "5 As (1 at 2.63, 2 at 2.70 and 2 at 2.75 Å), 6 Ru (2 at 2.82, 2 at 2.94 and 2 at 2.97 Å) and 4 V (2 at 3.23 and 2 at 3.26 Å) [1 more As at 3.58 Å]", "Ru": "4 As (1 at 2.39, 2 at 2.41 and 1 at 2.46 Å), 6 V (2 at 2.82, 2 at 2.94 and 2 at 2.97 Å) and 2 Ru at 2.87 Å [RuAs₄ tetrahedron, angles 95 to 117°]", "As": "4 Ru (1 at 2.39, 2 at 2.41 and 1 at 2.46 Å) and 5 V (1 at 2.63, 2 at 2.70 and 2 at 2.75 Å)"}, "lowest_mixture_of_other_formulas": [{"formula": "V2Ru5As", "space_group": "Pbam", "share_of_atoms": 0.485, "formation_energy_eV_per_atom": -0.295, "structure_is_by_analogy": true}, {"formula": "VAs", "space_group": "Cmcm", "share_of_atoms": 0.424, "formation_energy_eV_per_atom": -0.658, "structure_is_from": "the Materials Project"}, {"formula": "RuAs2", "space_group": "Pnnm", "share_of_atoms": 0.091, "formation_energy_eV_per_atom": -0.451, "structure_is_from": "the Materials Project"}], "energy_above_that_mixture_meV_per_atom": 17}, "structure": {"cell": {"a": 6.185, "b": 3.963, "c": 7.15}, "sites": [["V", "4c", 0.0243, 0.25, 0.1773], ["Ru", "4c", 0.1557, 0.25, 0.5543], ["As", "4c", 0.2665, 0.25, 0.8743]], "relaxed_in": "r²SCAN", "before_relaxation": {"source": "a calculated one from the Open Quantum Materials Database", "space_group": "Pnma", "cell": {"a": 6.095, "b": 3.958, "c": 7.204}, "sites": [["V", "4c", 0.0262, 0.25, 0.184], ["Ru", "4c", 0.1508, 0.25, 0.5575], ["As", "4c", 0.2508, 0.25, 0.8799]]}}, "notes_on_the_results": {"notes": ["Through its 5 As, V shares edges with 6 V and 6 Ru, and corners with 8 V (V–As–V 133 to 140°) and 8 Ru. Through its 4 As, Ru shares edges with 6 V and 2 Ru, and corners with 8 V and 8 Ru (Ru–As–Ru 111 to 125°).", "The crystal lies 18 meV per atom above another structure of this formula, one from OQMD in space group F-43m. That structure has a formation energy of −0.464 eV per atom and 15.8 Å³ per atom, and is listed with 3 atoms in its primitive cell. On its own mesh of k-points, that structure's gap is 0.6 eV in r²SCAN (a full calculation, which looks between those k-points, may find it up to 1 eV narrower, or closed).", "It has no gap, as the valence and conduction bands overlap, by at least 0.22 eV."]}, "run_times": {"relaxation_and_ground_state": ["The learned potential PET-OMat, first guess at the structure, which DFT may not use (12 atoms): 12 s on 4 vCPUs (AMD EPYC).", "r²SCAN single point, 8 runs (12 atoms): from 13 s (200 k-points, light settings) to 43 s (200 k-points, spin-polarised, light settings) on 4 vCPUs (AMD EPYC), summing to 3.2 min.", "r²SCAN single point, 12 runs (spin-polarised): from 9 s (12 atoms, 200 k-points, light settings) to 36 s (12 atoms, 540 k-points) on 16 vCPUs, summing to 4.1 min.", "r²SCAN relaxation, 3 runs (spin-polarised): from 19 s (12 atoms, 224 k-points, 7 steps) to 66 s (24 atoms, 5×5×5 k-mesh, 6 steps) on 16 vCPUs (AMD EPYC), summing to 1.9 min.", "r²SCAN single point with band energies, 3 runs (12 atoms, 540 k-points, spin-polarised): from 23 s (bands at 26 k-points) to 37 s (bands at 361 k-points) on 16 vCPUs (AMD EPYC), summing to 87 s.", "Together these used 2.2 vCPU-hours."]}}